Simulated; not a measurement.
{"formula": "Pt2AuZn6", "space_group": "C2/m", "property": "relaxed structure and formation energy", "method": {"name": "r²SCAN", "program": "our DFT code", "known_error": "On alloys and other crystals with few anions or none in our tests, it missed measured formation enthalpies by 0.05 eV per atom and volumes by 1.5% on average. Its competing phases and elements may have used any of our builds. Put on one zero, their energies agreed within 0.13 meV per atom in nine of ten, but about one magnetic run in fifty ended in another state."}, "notes": ["A learned potential took the relaxation's first steps, and DFT finished it. No distortion of lower symmetry was looked for, except any that an order of spins or orbitals brings, so the crystal may be unstable against one.", "The values with spin–orbit coupling rest on a further run, with no atom moved. All the others leave it out. In our tests on six compounds, our DFT code and VASP differed by 0.01 eV per atom on average in the coupling's effect on the formation energy.", "The hull is built from a list of measured and predicted phases of these elements, in the same method. Most of those were relaxed by a learned potential and then loosely by DFT, which in a few left the potential's cell as it was.", "In our tests the cohesive energies of 22 transition metals missed by 0.4 eV per atom on average, and a compound carries its elements' errors in proportion.", "The states at the Fermi level are averaged over about 0.1 eV.", "A label such as Zn1 counts that element's sites, in the structure's order.", "The formation energy is relative to fcc Pt, fcc Au and hcp Zn.", "Our list of phases has no other structure of this formula, so none was compared."], "values": {"formation_energy_eV_per_atom": -0.369, "energy_above_hull_meV_per_atom": 49, "cohesive_energy_eV_per_atom": 2.99, "band_gap_eV": 0.0, "states_at_fermi_level_per_eV_per_atom": 0.24, "unenhanced_sommerfeld_coefficient_mJ_per_K2_per_mol_of_atoms": 0.57, "density_g_per_cm3": 12.54, "volume_Å3_per_atom": 14.41, "magnetic_order": "none", "formation_energy_with_spin_orbit_eV_per_atom": -0.358, "band_gap_with_spin_orbit_eV": 0.0, "states_at_fermi_level_with_spin_orbit_per_eV_per_atom": 0.24, "dimensions_of_bonding": 3, "is_polar": false, "nearest_neighbours_Å": {"Pt–Zn": 2.65, "Au–Zn": 2.7}, "neighbours": {"Pt": "10 Zn at 2.65 to 2.86 Å and 2 Au at 2.85 Å [cuboctahedron]", "Au": "8 Zn (4 at 2.70, 2 at 2.73 and 2 at 2.74 Å) and 4 Pt at 2.85 Å [cuboctahedron]", "Zn1": "3 Pt (1 at 2.66 and 2 at 2.68 Å), 8 Zn (3 at 2.71, 4 at 2.75 and 1 at 2.77 Å) and 1 Au at 2.73 Å [cuboctahedron]", "Zn2": "3 Au (2 at 2.70 and 1 at 2.74 Å), 5 Zn (1 at 2.72, 2 at 2.75 and 2 at 2.77 Å) and 4 Pt (2 at 2.73, 1 at 2.80 and 1 at 2.86 Å) [cuboctahedron]", "Zn3": "3 Pt (2 at 2.65 and 1 at 2.66 Å) and 9 Zn at 2.70 to 2.75 Å [cuboctahedron]"}, "shortest_distances_of_other_pairs_Å": {"Pt–Pt": 3.86, "Au–Au": 3.86}, "lowest_mixture_of_other_formulas": [{"formula": "PtZn3", "space_group": "I4/mmm", "share_of_atoms": 0.444, "formation_energy_eV_per_atom": -0.441, "structure_is_from": "the Materials Project"}, {"formula": "PtZn2", "space_group": "Cmcm", "share_of_atoms": 0.333, "formation_energy_eV_per_atom": -0.512, "structure_is_from": "Alexandria"}, {"formula": "AuZn", "space_group": "P2_13", "share_of_atoms": 0.222, "formation_energy_eV_per_atom": -0.232, "structure_is_by_analogy": true}], "energy_above_that_mixture_meV_per_atom": 49}, "structure": {"cell": {"a": 8.542, "b": 3.857, "c": 8.238, "beta": 107.09}, "sites": [["Pt", "4i", 0.3228, 0, 0.7615], ["Au", "2a", 0, 0, 0], ["Zn", "4i", 0.0032, 0, 0.3327], ["Zn", "4i", 0.3351, 0, 0.1117], ["Zn", "4i", 0.3347, 0, 0.4418]], "relaxed_in": "r²SCAN", "before_relaxation": {"source": "a calculated one from the Alexandria database", "space_group": "C2/m", "cell": {"a": 8.671, "b": 3.879, "c": 8.383, "beta": 106.95}, "sites": [["Pt", "4i", 0.3223, 0, 0.7613], ["Au", "2a", 0, 0, 0], ["Zn", "4i", 0.0022, 0, 0.3313], ["Zn", "4i", 0.3343, 0, 0.1118], ["Zn", "4i", 0.3343, 0, 0.4428]]}}, "notes_on_the_results": {"notes": ["The AuZn in the mixture lies 10 meV per atom below a measured form, which is in space group Pm-3m (COD 1510322).", "No lower state came from starting with parallel spins."]}, "run_times": {"relaxation_and_ground_state": ["The learned potential PET-MAD, first guess at the structure, which DFT may not use (9 atoms): 10 s on 4 vCPUs (Intel Xeon).", "Our DFT code, r²SCAN single point, 4 runs (9 atoms): from 9 s (240 k-points, light settings) to 45 s (240 k-points, spin-polarised, light settings) on 4 vCPUs (Intel Xeon), summing to 1.8 min.", "Our DFT code, r²SCAN single point (9 atoms, 675 k-points): 7 s on 16 vCPUs (AMD EPYC).", "Our DFT code, r²SCAN relaxation, 2 runs (9 atoms): 7 s (300 k-points, 6 steps) and 10 s (675 k-points, 5 steps) on 16 vCPUs (AMD EPYC).", "Our DFT code, r²SCAN single point with band energies (9 atoms, 320 k-points, bands at 432 k-points): 20 s on 16 vCPUs (Intel Xeon).", "Our DFT code, r²SCAN single point with density of states (9 atoms, 144 k-points, 1,152-point k-mesh for the density of states): 17 s on 16 vCPUs (Intel Xeon).", "Our DFT code, r²SCAN+SOC single point with density of states (9 atoms, 144 k-points, 1,152-point k-mesh for the density of states): 22 s on 16 vCPUs (AMD EPYC).", "Together these used 30 vCPU-minutes."]}}